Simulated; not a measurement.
{"property": "formation energy and charge levels of a defect in a 2D semiconductor or insulator", "host": "monolayer GaS (GaSe type)", "formula": "GaS", "defect": "an adatom of Cl", "symbol": "Cl_ad", "series": ["Adatoms on monolayer GaS, with what is put in changing", "Monolayers with Cl as an adatom, with the host changing"], "method": "Plane-wave PAW DFT in our DFT code, on a free-standing monolayer that repeats only in its plane, with no symmetry and no vibrations. r²SCAN+rVV10 made 89 rough relaxations in a cell of 48 sites at one k-point, from different sites, remade bonds, random moves and net spins, and from the lowest neutral shapes among 120 relaxations in the learned potential PET-MAD and in another. r²SCAN+rVV10 relaxed the lowest few at each charge in the main cell of 144 sites at Γ, and HSE06, which has no dispersion here, relaxed the lowest few of those, and each charge's shape at the next. r²SCAN+rVV10 also tried HSE06's lowest. rev-vdW-DF2 relaxed only r²SCAN+rVV10's lowest, or failing that HSE06's. Each of these three functionals has its own lattice, which is held. Forces were brought under 0.025 eV/Å. The charges from −2 to +2 were tried. The screened hybrid is a single point on HSE06's structure. It is r²SCAN with a share of exact exchange that follows the sheet's calculated screening, from 15% at short range to 100% at long range. Spin–orbit coupling is only in the values that name it, which are single points with any moment along the normal. Each listed charge's lowest state in the main cell was tested by our DFT code's search for lower electronic states. A charged cell is corrected to a lone defect by our own form of the dielectric-slab correction (after Komsa and others, Phys. Rev. X 4, 031044), with r²SCAN+rVV10's static polarisabilities and the far atoms' potentials.", "lab_check_and_known_error": "This kind missed its lab check for levels, sites and ionisation energies, and passed it for the type of doping. The levels were measured by tunnelling in Mo and W dichalcogenides on substrates, while these sheets are free, and are themselves uncertain by 0.1 to 0.35 eV. With spin–orbit shifts added, HSE06's one-electron levels missed 21 measured depths by 0.30 eV on average (14% of the gap, against a mark of 10%), mostly by being shallower, and ordered 87% of clearly different pairs rightly. Its charge transition levels missed 12 by 0.29 eV (15%), the screened hybrid's by 0.27 (14%), and both ordered only 55% rightly. HSE06 had the measured type of doping in 24 of 26 cases, and the site, shape or spin in 10 of 14, some of them measured on thicker crystals, and two hosts' ionisation energies missed by 3% on average. Before doubtful measurements were set aside those were 25 of 29, 10 of 15 and, for three hosts, 6%. No formation energy was checked against a measurement. In r²SCAN+rVV10, and mostly in Mo and W dichalcogenides, a cell about twice as large moved formation energies and levels by 0.02 eV on average (under 1% of the mean energy or gap), though a shallow carrier's can move by 0.2. In that functional VASP repeated 49 formation energies to 0.02 eV on average (0.7% of their mean size), and 99 levels to under 0.01 eV (0.3% of the gap). In 59 cases from across this kind, a search with three times the starts found an HSE06 state that was over 0.1 eV lower (4% of a typical gap) at 10 of 195 charges, by up to 0.85 eV, though at none in a Mo or W dichalcogenide.", "definitions": "A defect counts as named while its guests stay near their sites and no other atom leaves its own by most of a bond. Other defects of the same atoms, such as swaps, weren't searched in full. Charge transition levels are thermodynamic, between the lowest shapes and spins found at each charge, and include the weakly screened energy of charging a sheet in vacuum. Of the band gaps, only the screened hybrid's and G₀W₀'s have that energy too, so a level just beyond another method's edge (a negative depth) can be inside a free sheet's gap. The screened hybrid's depths can be a few tenths of an eV too large, as its gap is mostly wider than G₀W₀'s and lacks spin–orbit coupling. A substrate or a dielectric would narrow the gap, and make donors and acceptors shallower. A carrier spreads over the cell if its mean weight on the outer half of the atoms is over 60% of that on all. A charge that is only such a carrier isn't counted, and a method that doesn't hold a charge has no value for its levels. A defect that is positive at mid-gap acts as a donor, and one that is negative as an acceptor, while a neutral one may still be a deep trap. There two charges are given where a level lies within 0.1 eV, and a neutral defect's spread carrier counts as given up. The screening length is 2π times the in-plane polarisability. One-electron levels are Kohn–Sham eigenvalues above that method's valence band, aligned by the far atoms with no charge correction. They're among the ten bands on either side of the last filled one, less those that spread over the cell. Without spin or spin–orbit coupling each holds two electrons. HSE06's solid reservoirs have r²SCAN+rVV10's cells, which are scaled to its own minimum unless they hold layers, chains or molecules. In a limit that is rich in one of the host's elements, the monolayer sets the other's, and no further compound is considered. A method in which the monolayer is unstable against its elements has no such limits. Heights count from the bent sheet, and nearest atoms are in Å from the defect's middle, with z along the normal. Moments are Hirshfeld's. A small v is a vacancy.", "notes": ["At the charge +2, r²SCAN+rVV10 didn't hold a further hole at the defect.", "At the charge -2, r²SCAN+rVV10 didn't hold a further electron at the defect."], "host_values": {"lattice_constants_Å": {"HSE06": [3.598], "r²SCAN+rVV10": [3.577], "rev-vdW-DF2": [3.61]}, "bonds_in_HSE06_Å": {"Ga–S": [2.33], "Ga–Ga": [2.46]}, "band_gap_eV": {"HSE06": 3.24, "screened hybrid": 4.29, "r²SCAN+rVV10": 2.81, "rev-vdW-DF2": 2.43, "r²SCAN+rVV10 with spin–orbit coupling": 2.8, "G₀W₀ from r²SCAN, on HSE06's structure": 4.25}, "valence_band_from_the_vacuum_eV": {"HSE06": -6.78, "screened hybrid": -7.34, "r²SCAN+rVV10": -6.49, "rev-vdW-DF2": -6.45, "r²SCAN+rVV10 with spin–orbit coupling": -6.49}, "static_screening_length_in_r²SCAN+rVV10_Å": 32.8, "carriers_trapped_by_the_perfect_sheet": {"about": "In the same cells and methods, the sheet with no defect was searched for a pair of holes or of electrons that traps itself, from joined atoms and broken bonds, and in HSE06 for a single carrier, from a few distortions. A positive depth means that they are lower trapped than in the band, and a negative one that the state is metastable. No barrier to trapping was calculated, and none of this was checked against a measurement.", "states": [{"carriers": "two electrons", "structure_in_HSE06": "Of the host's atoms, these have drawn together: Ga–Ga from 4.36 to 2.71 Å. Of the host's atoms, these have drawn apart: Ga–S from 2.33 to 3.26 Å and Ga–S from 2.33 to 3.27 Å.", "transition": "(0/-2)", "below_the_conduction_band_eV": {"HSE06": -0.64, "screened hybrid": -0.13, "r²SCAN+rVV10": -0.77}}, {"carriers": "a hole", "structure_in_HSE06": "No bond is made or broken. The largest moment is 0.12 μB, on Ga.", "transition": "(+1/0)", "above_the_valence_band_eV": {"HSE06": -0.27, "screened hybrid": 0.25}}, {"carriers": "two holes", "structure_in_HSE06": "Of the host's atoms, these have drawn apart: Ga–Ga from 2.46 to 4.32 Å.", "transition": "(+2/0)", "above_the_valence_band_eV": {"HSE06": -0.43, "screened hybrid": 0.01, "r²SCAN+rVV10": -0.83}}]}, "formation_energy_eV_per_formula_unit": {"HSE06": -1.55, "r²SCAN+rVV10": -1.46, "rev-vdW-DF2": -1.28}}, "formation_energy_when_neutral_eV": {"caution": "Some of these results are doubtful; see the notes after them.", "from Cl₂ gas": {"HSE06": 0.16, "r²SCAN+rVV10": 0.05, "rev-vdW-DF2": 0.15}, "notes_on_the_results": {"caution": ["In HSE06 the neutral adatom has moved one of the sheet's atoms 1.7 Å off its site, so this isn't a plain adatom's value."]}}, "energy_released_as_the_free_neutral_atom_joins_the_sheet_eV": {"HSE06": 1.15, "r²SCAN+rVV10": 1.26, "rev-vdW-DF2": 1.26}, "charge_with_the_Fermi_level_at_mid_gap": {"HSE06": "0", "screened hybrid": "0", "r²SCAN+rVV10": "0", "rev-vdW-DF2": "0 or -1"}, "charges_stable_within_the_gap": {"HSE06": [1, 0, -1], "screened hybrid": [1, 0, -1]}, "charge_transition_levels": [{"transition": "(+1/0)", "caution": "Some of these results are doubtful; see the notes after them.", "from_the_vacuum_eV": {"HSE06": -5.34, "screened hybrid": -5.47, "r²SCAN+rVV10": -5.34, "rev-vdW-DF2": -5.37, "r²SCAN+rVV10 with spin–orbit coupling": -5.34}, "above_the_valence_band_eV": {"HSE06": 1.44, "screened hybrid": 1.86, "r²SCAN+rVV10": 1.15, "rev-vdW-DF2": 1.08, "r²SCAN+rVV10 with spin–orbit coupling": 1.15}, "below_the_conduction_band_eV": {"HSE06": 1.8, "screened hybrid": 2.43, "r²SCAN+rVV10": 1.66, "rev-vdW-DF2": 1.35, "r²SCAN+rVV10 with spin–orbit coupling": 1.66}, "notes_on_the_results": {"caution": ["In HSE06 the neutral adatom has moved one of the sheet's atoms 1.7 Å off its site, so this isn't a plain adatom's value."]}}, {"transition": "(0/-1)", "caution": "Some of these results are doubtful; see the notes after them.", "from_the_vacuum_eV": {"HSE06": -4.81, "screened hybrid": -4.8, "r²SCAN+rVV10": -4.83, "rev-vdW-DF2": -5.16, "r²SCAN+rVV10 with spin–orbit coupling": -4.83}, "above_the_valence_band_eV": {"HSE06": 1.96, "screened hybrid": 2.54, "r²SCAN+rVV10": 1.67, "rev-vdW-DF2": 1.28, "r²SCAN+rVV10 with spin–orbit coupling": 1.67}, "below_the_conduction_band_eV": {"HSE06": 1.27, "screened hybrid": 1.75, "r²SCAN+rVV10": 1.14, "rev-vdW-DF2": 1.15, "r²SCAN+rVV10 with spin–orbit coupling": 1.14}, "notes_on_the_results": {"caution": ["In HSE06 the neutral adatom has moved one of the sheet's atoms 1.7 Å off its site, so this isn't a plain adatom's value."]}}], "agreement_of_the_methods": "HSE06, r²SCAN+rVV10 and rev-vdW-DF2 agree on the sign of the formation energy from the elements, and span 0.11 eV, or 69% of the largest. HSE06, screened hybrid, r²SCAN+rVV10 and rev-vdW-DF2 agree on its charge at mid-gap, though a level lies close to there. From the vacuum, the 4 functionals' (+1/0) levels span 0.13 eV, or 4% of HSE06's gap. From the vacuum, the 4 functionals' (0/-1) levels span 0.36 eV, or 11% of HSE06's gap.", "states": [{"charge": 1, "method": "HSE06", "net_spin_μB": 0, "structure": "One Ga lies 1.42 Å outwards from a site of Ga, with 1 Cl at 2.14 Å and 3 S at 2.28 (×2) and 2.32 Å. From it, that site's other neighbours are 1 Ga at 3.98 Å. One S lies 0.95 Å from the sheet's middle plane, with 4 Ga at 2.32, 2.44 and 2.57 (×2) Å. One Cl lies 2.15 Å outwards and 0.80 Å sideways from a site of S, with 1 Ga at 2.14 Å. From it, that site's other neighbours are 2 Ga at 4.44 Å. Those two sites are 2.34 Å apart. The sheet bends by 0.3 Å across the cell.", "Bader_charges_e": ["Ga +1.46", "S -1.01", "Cl -0.57"], "one_electron_levels_in_the_gap_eV": {"HSE06": ["2.93: empty, 58% on Ga, 42% on S", "3.12 (×2): empty, 61% on Ga, 38% on S"], "r²SCAN+rVV10 with spin–orbit coupling": ["2.47 (×2): empty", "2.66 (×4): empty", "2.75 (×2): empty"]}, "charge_correction_eV": 0.76, "nearest_atoms": ["Ga 0.83 0.48 2.68", "S -0.43 -0.25 0.88", "Cl -0.27 -0.16 4.40", "S 0.86 2.76 2.55", "S 2.82 -0.64 2.55", "Ga 0.55 0.32 -1.29", "Ga -0.89 -2.78 0.86", "Ga -2.85 0.62 0.86", "S -2.69 -3.56 2.11", "S -4.42 -0.55 2.11", "S -1.09 -0.63 -2.55", "S 0.75 -3.63 2.24", "S -2.77 2.47 2.24", "Ga -1.02 -2.78 -1.57", "Ga -2.91 0.50 -1.57"], "next_states_found": [{"higher_by_eV": {"HSE06": 0.24}, "net_spin_μB": 0, "structure": "One Ga lies 1.74 Å outwards from a site of Ga, with 1 Cl at 2.13 Å and 3 S at 2.30 Å. One Ga lies 0.87 Å outwards from a site of Ga, with 3 S at 2.20 Å. One Cl lies 2.80 Å beyond the sheet's outer plane of atoms, in line with a site of Ga along the normal, with 1 Ga at 2.13 Å. Those two sites are 2.46 Å apart, one above the other."}]}, {"charge": 0, "method": "HSE06", "net_spin_μB": 1, "structure": "One Ga lies 1.71 Å outwards from a site of Ga, with 1 Cl at 2.16 Å and 3 S at 2.30 Å. From it, that site's other neighbours are 1 Ga at 4.23 Å. One Cl lies 2.79 Å beyond the sheet's outer plane of atoms, in line with a site of Ga along the normal, with 1 Ga at 2.16 Å.", "largest_moments_μB": ["Ga 0.50", "S 0.12", "S 0.12", "S 0.12"], "Bader_charges_e": ["Ga +1.47", "Cl -0.59"], "one_electron_levels_in_the_gap_eV": {"HSE06": ["0.65: up, filled, 52% on Ga, 48% on S", "2.42: down, empty, 57% on Ga, 43% on S"], "r²SCAN+rVV10 with spin–orbit coupling": ["0.55: filled", "1.85: empty"]}, "nearest_atoms": ["Ga 0.00 0.00 2.96", "Cl 0.00 0.00 5.12", "S 0.00 2.23 2.40", "S 1.93 -1.11 2.40", "S -1.93 -1.11 2.40", "Ga 0.00 0.00 -1.26", "Ga -1.83 3.11 1.25", "Ga 1.78 -3.13 1.25", "Ga 3.60 0.03 1.25", "Ga 1.82 3.11 1.25", "Ga -1.78 -3.13 1.25", "Ga -3.60 0.03 1.25"]}, {"charge": -1, "method": "HSE06", "net_spin_μB": 0, "structure": "One Ga lies 1.63 Å outwards from a site of Ga, with 1 Cl at 2.19 Å and 3 S at 2.30 Å. From it, that site's other neighbours are 1 Ga at 3.67 Å. One Cl lies 2.75 Å beyond the sheet's outer plane of atoms, in line with a site of Ga along the normal, with 1 Ga at 2.19 Å.", "Bader_charges_e": ["Ga +1.45", "Cl -0.63"], "one_electron_levels_in_the_gap_eV": {"HSE06": ["0.01: filled, 62% on S, 37% on Ga", "0.09 (×2): filled, 64% on S, 35% on Ga", "0.85: filled, 51% on S, 49% on Ga"], "r²SCAN+rVV10 with spin–orbit coupling": ["0.00 (×2): filled", "0.09 (×4): filled", "0.86 (×2): filled"]}, "charge_correction_eV": 0.87, "nearest_atoms": ["Ga 0.00 0.00 2.92", "Cl 0.00 0.00 5.10", "Ga 0.00 0.00 -0.76", "S 0.00 2.26 2.48", "S 1.96 -1.13 2.48", "S -1.96 -1.13 2.48", "Ga -1.79 3.08 1.22", "Ga 1.79 3.08 1.22", "Ga -3.56 0.01 1.22", "Ga 1.77 -3.09 1.22", "Ga 3.56 0.01 1.22", "Ga -1.77 -3.09 1.22"]}], "lowest_neutral_shapes_of_the_search": [{"method": "r²SCAN+rVV10, roughly, in the small cell", "above_the_lowest_eV": 0.0, "net_spin_μB": 1, "structure": "One Ga lies 1.69 Å outwards from a site of Ga, with 1 Cl at 2.15 Å and 3 S at 2.29 Å. From it, that site's other neighbours are 1 Ga at 4.13 Å. One Cl lies 2.76 Å beyond the sheet's outer plane of atoms, in line with a site of Ga along the normal, with 1 Ga at 2.15 Å."}, {"method": "r²SCAN+rVV10, roughly, in the small cell", "above_the_lowest_eV": 0.51, "net_spin_μB": 1, "structure": "One Cl lies 2.34 Å beyond the sheet's outer plane of atoms, leaning from its nearest atom, with 1 S at 2.53 Å."}], "run_times": ["r²SCAN+rVV10 single point in our DFT code (48 atoms): 14 s on 4 vCPUs (AMD EPYC).", "r²SCAN+rVV10 rough relaxations of the search, up to eight in turn, in our DFT code, 17 runs (49 atoms): 90 to 16,232 s each on 4 vCPUs (AMD EPYC, Intel Xeon).", "relaxations with a learned potential, and not DFT (49 atoms): 9 s on one shared H100.", "relaxations with the learned potential PET-MAD, and not DFT (49 atoms): 161 s on 16 vCPUs (AMD EPYC).", "r²SCAN+rVV10 single point in our DFT code, 5 runs (144 to 145 atoms): 38 to 250 s each on 16 vCPUs (AMD EPYC, Intel Xeon).", "r²SCAN+rVV10 relaxation in our DFT code, 7 runs (145 atoms): 69 to 3,279 s each on 16 vCPUs (AMD EPYC, Intel Xeon).", "HSE06 single point in our DFT code (144 atoms): 14 s on one H200.", "HSE06 relaxation in our DFT code, 3 runs (145 atoms): 202 to 293 s each on 16 vCPUs (AMD EPYC, Intel Xeon).", "HSE06 relaxation in our DFT code, 4 runs (145 atoms): 12 to 33 s each on one H200.", "HSE06 search for a lower electronic state in our DFT code, 3 runs (145 atoms): 28 to 34 s each on one H200.", "r²SCAN+rVV10 search for a lower electronic state in our DFT code, 3 runs (145 atoms): 114 to 451 s each on 16 vCPUs (AMD EPYC, Intel Xeon).", "screened hybrid single point in our DFT code (144 atoms): 35 s on one H200.", "screened hybrid single point with a search for a lower electronic state in our DFT code, 3 runs (145 atoms): 37 to 93 s each on one H200.", "rev-vdW-DF2 single point in our DFT code (144 atoms): 43 s on 16 vCPUs (AMD EPYC).", "rev-vdW-DF2 relaxation with a search for a lower electronic state in our DFT code, 3 runs (145 atoms): 74 to 504 s each on 16 vCPUs (AMD EPYC, Intel Xeon).", "r²SCAN+rVV10 spin–orbit single point in our DFT code (144 atoms): 12 s on one H200.", "r²SCAN+rVV10 spin–orbit single point with a search for a lower electronic state in our DFT code, 3 runs (145 atoms): 13 to 29 s each on one H200."]}